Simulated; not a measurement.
{"formula": "YPu3O8", "space_group": "R-3m", "property": "plasma frequency and Fermi velocity", "method": {"name": "r²SCAN+U (U = 1 eV on Pu)", "program": "The DFT code and BoltzTraP2 26.3.1", "known_error": "In our tests on 28 metals, its plasma frequencies missed the measured ones by 13% in the median and were mostly too high, most of all in the magnets Fe and FeSn, at 1.7 and 2.6 times the measured."}, "notes": ["BoltzTraP2 interpolated the bands from 1924 irreducible k-points. The sums over the Fermi surface are at 300 K, without spin–orbit coupling, averaged over magnetic domains. The plasma frequency is Drude's, unscreened. All electrons are taken to have one mean free path λ, which isn't calculated. Correlations that make electrons heavier are left out.", "In reality an actinide's 5f bands are much changed by spin–orbit coupling and by correlation, which are left out, so these figures are only a rough guide wherever those bands reach the Fermi level.", "These figures depend on the U, and this method can leave a real Mott insulator metallic.", "These are the figures of the magnetic order that is given, and can change much with that order.", "The remaining notes are on the crystal's structure and ground state.", "r²SCAN+U can choose the wrong magnetic order, or give one to a crystal that really has none."], "caution": "The crystal's structure or ground state is in some doubt; see the notes after the results.", "structure": {"cell": {"a": 3.826, "c": 36.723}, "sites": [["Y", "3a", 0, 0, 0], ["Pu", "3b", 0, 0, 0.5], ["Pu", "6c", 0, 0, 0.2512], ["O", "6c", 0, 0, 0.0652], ["O", "6c", 0, 0, 0.1878], ["O", "6c", 0, 0, 0.31], ["O", "6c", 0, 0, 0.4371]], "relaxed_in": "r²SCAN+U (U = 1 eV on Pu)", "starting_structure": "a calculated one, made by putting other elements into a structure from the Materials Project or the Crystallography Open Database and relaxing it with the learned potential PET-OMat"}, "values": {"plasma_frequency_eV": 1.11, "rms_fermi_velocity_1e5_m_per_s": 1.43, "resistivity_times_mean_free_path_1e-16_ohm_m2": 60.1, "lowest_plasma_frequency_eV": 0.9, "highest_plasma_frequency_eV": 1.21, "resistivity_times_mean_free_path_along_best_axis_1e-16_ohm_m2": 52.1, "resistivity_times_mean_free_path_along_worst_axis_1e-16_ohm_m2": 86.9, "spin_polarisation_of_current_percent": 100}, "ground_state": {"method": "r²SCAN+U", "program": "dft", "energy_above_hull_meV_per_atom": 29, "magnetic_order": "ferromagnetic", "kind_of_order_is_decided_in_this_method": false}, "notes_on_the_results": {"notes": ["The plasma frequency is 1.21 eV in the ab plane and 0.90 along c, with a root mean square of 1.11.", "The resistivity times λ is 52.1 × 10⁻¹⁶ Ω m² in the ab plane and 86.9 along c, with a harmonic mean of 60.1.", "The mean plasma frequency is 1.11 eV for the majority spin and 0.00 eV for the minority spin, which add in squares. In these sums the two spins have 0.30 and 0.00 states per eV and atom. With one relaxation time, the current's spin polarisation is 100%, in favour of the majority spin.", "The remaining notes are on the crystal's structure and ground state.", "The ground state's moments on plutonium are the spins alone, without the orbital moments that spin–orbit coupling brings. The real moments on plutonium, and their order, may be quite different, or they may vanish.", "The magnetic order is undecided, since the lowest states are too close to rank with confidence.", "An order of the f orbitals strains the crystal by up to 0.8% and shifts atoms by up to 0.02 Å, which is averaged out in the structure that is given.", "The crystal comes out as a metal with its U, which suits insulators: a U favours moments, and an order of charges or orbitals that would open a gap can be missed."]}, "run_times": {"this_property": ["r²SCAN+U single point with band energies, 9 runs (12 atoms, 572 k-points, spin-polarised): from 2.0 min (bands at 320 k-points) to 3.6 min (bands at 244 k-points) on 16 vCPUs, summing to 23 min.", "BoltzTraP2, band interpolation and Boltzmann transport, 3 runs (12 atoms, 3 bands): from 3 s (244 irreducible k-points) to 17 s (1,924 irreducible k-points) on 4 vCPUs (AMD EPYC), summing to 24 s.", "Together these used 6.1 vCPU-hours."]}}